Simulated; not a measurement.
{"formula": "Mg2Ga2S5", "space_group": "P-3m1", "property": "refractive index and optical absorption", "method": {"name": "r²SCAN+rVV10 by independent particles, moved to HSE06's gap, without excitons, local fields, phonons or spin–orbit coupling", "program": "dft", "known_error": "In our tests on 54 crystals with direct gaps over 1.2 eV, it missed the refractive index measured below the gap by 3% on average, while Abbe numbers were about a quarter too high, and absorption near the edge was often only half the measured."}, "notes": ["Local fields would lower the index and the absorption most for light polarised perpendicular to its layers. In our tests on four layered semiconductors, that index less the one within the layers was 0.2 to 0.6 too high, so a large birefringence may be half the real one, and a small one many times too small or of the wrong sign.", "The onsets share the error of HSE06's gap. In our tests on 150 semiconductors to which it gave 1 to 4 eV, HSE06 missed the measured gap by 0.3 eV on average, and was up to about 1 eV too narrow in ionic ones.", "The remaining notes are on the crystal's structure and ground state.", "The gap in r²SCAN+rVV10 is typically 20 to 30% too narrow, by our tests."], "values": {"refractive_index_at_long_wavelengths": 2.3, "electronic_permittivity": 5.3, "refractive_index_at_589_nm": 2.4, "refractive_index_at_589_nm_by_polarisation": {"across c": 2.37, "along c": 2.47}, "birefringence_at_long_wavelengths": 0.086, "birefringence_at_589_nm": 0.105, "abbe_number": null, "onset_of_direct_absorption_at_1_per_μm_eV": 3.1, "onset_above_band_gap_eV": 0.73, "onset_of_direct_absorption_at_10_per_μm_eV": 4.17, "direct_absorption_at_589_nm_per_μm": 0, "efficiency_of_an_ideal_solar_cell_0.5_μm_thick_by_direct_absorption_percent": 6.4}, "structure": {"cell": {"a": 3.691, "c": 15.213}, "sites": [["Mg", "2d", "1/3", "2/3", 0.0993], ["Ga", "2d", "1/3", "2/3", 0.6693], ["S", "1a", 0, 0, 0], ["S", "2d", "1/3", "2/3", 0.3957], ["S", "2d", "1/3", "2/3", 0.8126]], "relaxed_in": "r²SCAN+rVV10", "starting_structure": "a calculated one from the Materials Project"}, "ground_state": {"method": "r²SCAN+rVV10", "program": "dft", "energy_above_hull_meV_per_atom": 8, "magnetic_order": "none"}, "notes_on_the_results": {"notes": ["Every transition is moved up by 0.56 eV, which makes the least direct gap 2.37 eV, as in HSE06. That is also its band gap.", "The transition across r²SCAN+rVV10's least direct gap, at Γ, is weak: its Kane energy 2|p|²/m is 0.63 eV, as a mean over polarisations (0.94 across c and 0.00 along c). That is summed over the 2 transitions within about 0.03 eV of the lowest. The first transition at that point whose mean Kane energy is 1 eV or more lies 0.69 eV higher.", "Direct absorption that is under 1 per μm, but can still matter in a thick piece, begins at the least direct gap of 2.37 eV.", "Some polarisation reaches 1 per μm at 3.08 eV, and at 3.27 eV all of them do, a spread of 0.18 eV. By axis, it is first reached at 3.27 eV across c and 3.08 eV along c.", "Up to 9 eV, the mean ε₂, smoothed, has peaks of 13 at 6.3 eV and 11 at 7.9 eV.", "The mean index rises by 0.0815 from 656 to 486 nm, for an Abbe number of 17.2, which doesn't count, since the crystal absorbs at or near those wavelengths.", "Sunlight (AM1.5G) offers 7.9 mA/cm² above the band gap of 2.37 eV, of which a film 500 nm thick on a mirror, with no reflection at its front, absorbs 3.4. With only the radiative loss of a perfect absorber with that gap, a film's efficiency would be 6.4%."]}, "run_times": {"this_property": ["HSE06 single point (9 atoms, 72 k-points): 9 s on 16 vCPUs (AMD EPYC).", "r²SCAN+rVV10 single point with independent-particle optics, 2 runs (9 atoms, 144 k-points): 12 s (1 k-point for the optics, 15 empty bands) and 1.7 min (36 empty bands) on 4 vCPUs (Intel Xeon 6975P-C).", "Together these used 10 vCPU-minutes."]}}